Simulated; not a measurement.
{"formula": "TiCo2Cu", "space_group": "P4/mmm", "property": "magnetic ground state among collinear orders", "method": {"name": "r²SCAN", "program": "dft", "known_error": "On metals of V to Ni other than oxides and halides in our tests, it told rightly whether a magnet has a net moment or is an antiferromagnet in 82 of 96, made strong magnets' net moments 14% too large on average, and gave moments to 13 of 22 that have no magnetic order. Its competing phases and elements may have used any of our builds. Put on one zero, their energies agreed within 0.13 meV per atom in nine of ten, but about one magnetic run in fifty ended in another state."}, "notes": ["The moments are spins alone, and a site's is that within a sphere whose radius is about 0.4 of its atom's shortest bond.", "Moments that are too large can reverse the polarisation's sign, as they do in iron.", "r²SCAN puts the magnetic metals Cr, Fe and Co too low in energy beside many of their compounds, so one that has been made can seem unstable, most of all where that element is among its competing phases.", "In our tests r²SCAN made most magnetic metals' net moments too large, a few by over half. A weak moment can be several times too large, and even a large one may not be real."], "caution": "Some of these results are doubtful; see the notes after them.", "values": {"magnetic_order": "ferrimagnetic", "kind_of_order_is_decided_in_this_method": true, "net_moment_μB_per_formula_unit": 0.89, "magnetisation_T": 0.22, "site_moments_μB": {"Ti": -0.5, "Co": 0.91}, "spin_polarisation_at_fermi_level_percent": -81, "list_of_orders": [{"order": "the ground state's order (spins opposed in all of the Co–Ti pairs at 2.51 Å, none of the Co–Co pairs at 2.62 Å, none at 3.39 Å and none at 3.71 Å)", "energy_meV_per_magnetic_atom": 0}, {"order": "spins opposed in none of the Co–Co pairs at 2.62 Å, all at 3.39 Å and none at 3.71 Å (no moment on Ti)", "energy_meV_per_magnetic_atom": 32}, {"order": "spins opposed in half of the Co–Co pairs at 2.62 Å, none at 3.39 Å and half at 3.71 Å (0.1 μB on Ti)", "energy_meV_per_magnetic_atom": 46}]}, "structure": {"cell": {"a": 3.708, "c": 3.388}, "sites": [["Ti", "1a", 0, 0, 0], ["Co", "2e", 0, 0.5, 0.5], ["Cu", "1c", 0.5, 0.5, 0]], "relaxed_in": "r²SCAN", "starting_structure": "a calculated one from the Alexandria database"}, "ground_state": {"method": "r²SCAN", "program": "dft", "energy_above_hull_meV_per_atom": 85}, "notes_on_the_results": {"notes": ["By their coarse meshes of k-points, the list's energies can be several meV off.", "The polarisation is averaged over about 0.1 eV, and is negative since it favours the minority spin.", "Learned potentials relaxed some other structures of this formula and put them higher, and DFT didn't calculate them, so one may still be lower.", "Spins are opposed in all of the Co–Ti pairs at 2.51 Å and in none of the Co–Co pairs at 2.62 Å.", "This is the lowest state found from ten collinear starts. The list's distances and energies, per Ti or Co atom, are from rougher runs with fewer k-points, on the structure relaxed from parallel spins. Some spins of a parallel start turned over by themselves, so there is no relaxed parallel state to compare with. The list leaves out further states, from +49 up."]}}